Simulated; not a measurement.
{"formula": "Tl3Y3HfS8", "space_group": "R-3m", "property": "electric field gradients and quadrupole couplings", "method": {"name": "r²SCAN+rVV10", "program": "dft", "known_error": "In our tests on 74 crystals, 83 quadrupole couplings of various elements lay typically 10% from the measured ones, and within 25% four times in five, though small ones can be far off."}, "notes": ["The gradients are for atoms at rest. Vzz is the tensor's principal value of largest size. A coupling is the size of eQVzz/h, for the isotope's tabulated quadrupole moment Q (Stone, IAEA, INDC(NDS)-0833, 2021). A site's number counts its element's sites in the structure's order.", "Spin–orbit coupling is left out, which can move the gradients at and beside Tl and Hf. In our tests it moved some heavy elements' by next to nothing, and Bi's in Bi₂Se₃ by over half.", "We haven't compared a gradient at Tl with measurement, so the known error doesn't cover it.", "The remaining notes are on the crystal's structure and ground state.", "The gap in r²SCAN+rVV10 is typically 20 to 30% too narrow, by our tests."], "values": {"sites": {"Tl": {"Vzz_1e21_V_per_m2": -8.95, "asymmetry": 0.09}, "Y": {"Vzz_1e21_V_per_m2": 2.74, "asymmetry": 0.18}, "Hf": {"Vzz_1e21_V_per_m2": 0.81, "asymmetry": 0.0, "isotope": "177Hf", "quadrupole_coupling_size_MHz": 66.1, "highest_NQR_line_MHz": 14.2}, "S1": {"Vzz_1e21_V_per_m2": 1.77, "asymmetry": 0.0, "Vzz_axis": "along c", "isotope": "33S", "quadrupole_coupling_size_MHz": 2.98, "highest_NQR_line_MHz": 1.49}, "S2": {"Vzz_1e21_V_per_m2": -0.96, "asymmetry": 0.72, "Vzz_axis": "at right angles to c", "isotope": "33S", "quadrupole_coupling_size_MHz": 1.61, "highest_NQR_line_MHz": 0.872}}}, "structure": {"cell": {"a": 7.827, "c": 22.537}, "sites": [["Tl", "9d", 0.5, 0, 0.5], ["Y", "9e", 0.5, 0, 0], ["Hf", "3a", 0, 0, 0], ["S", "6c", 0, 0, 0.2667], ["S", "18h", 0.1572, 0.8428, 0.0643]], "relaxed_in": "r²SCAN+rVV10", "starting_structure": "a calculated one from the Alexandria database"}, "ground_state": {"method": "r²SCAN+rVV10", "program": "dft", "energy_above_hull_meV_per_atom": 8, "magnetic_order": "none"}, "notes_on_the_results": {"notes": ["By Löwdin's projections, S1's p orbital along the axis of Vzz holds 1.56 electrons, and the two across it 1.61 each on average; S2's p orbital along the axis of Vzz holds 1.60 electrons, and the two across it 1.58 each on average. These counts move charge from anions to cations, so they compare only between sites with like neighbours, and to about 0.03 electron. In our tests an imbalance of under 0.2 electron followed the gradient poorly."]}, "run_times": {"this_property": ["r²SCAN+rVV10 single point with electric field gradients (15 atoms, 100 k-points): 16 s on 4 vCPUs (AMD EPYC).", "r²SCAN+rVV10 single point (15 atoms, 100 k-points): 28 s on 4 vCPUs (AMD EPYC).", "Together these used 2.9 vCPU-minutes."]}}